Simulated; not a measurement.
{"formula": "YMnGe", "space_group": "Pnma", "property": "Raman spectrum", "method": {"name": "harmonic modes at Γ, from force constants by displacements in r²SCAN", "program": "The DFT code, with our own scripts for the modes and their symmetries", "known_error": "In our tests on 8 metals, half of 23 measured Raman lines were met within 2.1%, but three were 13 to 15% off."}, "notes": ["Only a few kinds of bond are examined in naming a mode's motion, so it may also stretch others.", "The lines' areas aren't calculated.", "The magnetic order has less symmetry than the atoms, and the modes are averaged over its domains, so any splitting that it causes is left out.", "Scattering by magnons is left out.", "The k-points can move a metal's low modes far: in our tests a denser mesh raised one by half in one metal, and made a large imaginary one real in another.", "The remaining notes are on the crystal's structure and ground state.", "A real form can lie above another if it is made at high pressure or temperature. DFT can also misrank two forms, as r²SCAN puts rutile above anatase, and hcp Co above bcc.", "A non-collinear magnetic order, of which none was calculated, may be lower.", "r²SCAN can give a metal moments that are too large, or that the real one lacks, and can choose the wrong order.", "r²SCAN's large moments on Mn made several metals' volumes over 5% too large in our tests."], "caution": "Some of these results are doubtful; see the notes after them.", "structure": {"cell": {"a": 7.102, "b": 4.136, "c": 8.177}, "sites": [["Y", "4c", 0.0235, 0.25, 0.1753], ["Mn", "4c", 0.1389, 0.25, 0.5582], ["Ge", "4c", 0.2742, 0.25, 0.8797]], "relaxed_in": "r²SCAN", "starting_structure": "a measured one from the Crystallography Open Database"}, "values": {"lines_allowed_by_symmetry": 18, "strongest_line_cm-1": null, "strongest_line_percent_of_area": null, "strongest_line_efficiency_1e-9_per_cm_per_sr": null, "total_efficiency_1e-9_per_cm_per_sr": null, "lines": [{"frequency_cm-1": 94, "symmetry": "Ag", "kinetic_energy_and_motion": "Ge 42%, Mn 30%, Y 28%"}, {"frequency_cm-1": 112, "symmetry": "Ag", "kinetic_energy_and_motion": "Ge 52%, Y 39%"}, {"frequency_cm-1": 112, "symmetry": "B2g", "kinetic_energy_and_motion": "Ge 48%, Y 27%, Mn 25%; stretches Mn–Ge"}, {"frequency_cm-1": 113, "symmetry": "B1g", "kinetic_energy_and_motion": "Ge 45%, Y 44%"}, {"frequency_cm-1": 123, "symmetry": "B3g", "kinetic_energy_and_motion": "Ge 47%, Mn 45%"}, {"frequency_cm-1": 126, "symmetry": "B2g", "kinetic_energy_and_motion": "Mn 42%, Ge 36%, Y 23%"}, {"frequency_cm-1": 143, "symmetry": "Ag", "kinetic_energy_and_motion": "Y 51%, Mn 42%"}, {"frequency_cm-1": 151, "symmetry": "B1g", "kinetic_energy_and_motion": "Mn 53%, Y 40%"}, {"frequency_cm-1": 152, "symmetry": "B3g", "kinetic_energy_and_motion": "Y 92%"}, {"frequency_cm-1": 161, "symmetry": "B2g", "kinetic_energy_and_motion": "Y 67%, Ge 19%"}, {"frequency_cm-1": 166, "symmetry": "Ag", "kinetic_energy_and_motion": "Mn 39%, Y 38%, Ge 23%"}, {"frequency_cm-1": 177, "symmetry": "B2g", "kinetic_energy_and_motion": "Mn 44%, Ge 44%"}, {"frequency_cm-1": 182, "symmetry": "Ag", "kinetic_energy_and_motion": "Mn 48%, Ge 36%, Y 15%; stretches Mn–Ge"}, {"frequency_cm-1": 186, "symmetry": "B2g", "kinetic_energy_and_motion": "Y 69%, Mn 18%"}, {"frequency_cm-1": 199, "symmetry": "B2g", "kinetic_energy_and_motion": "Mn 57%, Ge 40%; stretches Mn–Ge"}, {"frequency_cm-1": 206, "symmetry": "Ag", "kinetic_energy_and_motion": "Ge 40%, Mn 32%, Y 28%; stretches Mn–Ge"}, {"frequency_cm-1": 222, "symmetry": "B3g", "kinetic_energy_and_motion": "Mn 51%, Ge 49%; stretches Mn–Ge"}, {"frequency_cm-1": 226, "symmetry": "B1g", "kinetic_energy_and_motion": "Ge 48%, Mn 36%, Y 16%; stretches Mn–Ge"}], "optical_modes_by_where_symmetry_allows_them": {"Raman": "6Ag + 3B1g + 6B2g + 3B3g", "infrared": "5B1u + 2B2u + 5B3u", "neither Raman nor infrared": "3Au"}}, "ground_state": {"method": "r²SCAN", "program": "dft", "energy_above_hull_meV_per_atom": 12, "magnetic_order": "antiferromagnetic"}, "notes_on_the_results": {"notes": ["In r²SCAN the crystal has no gap, so any laser would be in resonance.", "A separate calculation of its harmonic spectrum, by frozen waves, found no imaginary mode at its own wavevectors.", "The remaining notes are on the crystal's structure and ground state.", "The crystal lies 12 meV per atom above another structure of this formula, one built by analogy with a form of YMnSi, in space group P4/nmm.", "In its magnetic order, a distortion strains the crystal by up to 0.3% and shifts atoms by up to 0.01 Å, which is averaged out in the structure that is given."]}, "run_times": {"this_property": ["r²SCAN finite-difference Γ-point phonons with their ground state (24 atoms, 180 k-points, spin-polarised): 3.7 h on 16 vCPUs (Intel Xeon)."]}}